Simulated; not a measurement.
{"formula": "La3AlSi2", "space_group": "Pnma", "property": "magnetic ordering temperature, exchange couplings and magnons", "method": {"name": "r²SCAN linear response, with a classical Monte Carlo", "program": "The DFT code and UppASD 6.0.2"}, "notes": ["The spins are turned slightly, with all the electrons free to relax, and the energy is mapped on E = −Σ J e·e over pairs of unit vectors, so a positive J favours parallel spins.", "The response is on a k-mesh of 162 points, with 252 empty bands and a smearing of 0.1 eV.", "The Curie–Weiss temperature is much rougher than an ordering temperature, and can have the wrong sign where couplings compete.", "A coupling's neighbours are the number of such pairs that an atom of its first site has, on average.", "An element's sites are numbered as they come in the structure.", "The remaining notes are on the crystal's structure and ground state.", "r²SCAN can give a metal moments that are too large, or that the real one lacks, and can choose the wrong order."], "caution": "Some of these results are doubtful; see the notes after them.", "values": {"neel_temperature_K": 98, "mean_field_temperature_K": 223, "curie_weiss_temperature_K": 196, "model_keeps_the_order": true, "magnon_bandwidth_meV": 353, "mean_spins_with_what_they_induce_μB": {"La1": 0.56, "La2": 0.42}, "chief_couplings": [{"pair": "La1–La1", "distance_Å": 3.87, "neighbours": 2, "spins": "parallel", "J_meV": 16.8}, {"pair": "La1–La1", "distance_Å": 4.29, "neighbours": 2, "spins": "parallel", "J_meV": 6.5}, {"pair": "La1–La1", "distance_Å": 7.2, "neighbours": 2, "spins": "parallel", "J_meV": -1.2}, {"pair": "La1–La2", "distance_Å": 3.93, "neighbours": 2, "spins": "parallel", "J_meV": 9.6}, {"pair": "La1–La2", "distance_Å": 4.23, "neighbours": 1, "spins": "parallel", "J_meV": 4.3}, {"pair": "La1–La2", "distance_Å": 4.34, "neighbours": 2, "spins": "opposed", "J_meV": 0.45}, {"pair": "La1–La2", "distance_Å": 6.03, "neighbours": 2, "spins": "parallel", "J_meV": -1.1}, {"pair": "La2–La2", "distance_Å": 4.29, "neighbours": 2, "spins": "parallel", "J_meV": 3.4}]}, "structure": {"cell": {"a": 12.278, "b": 4.293, "c": 12.354}, "sites": [["La", "4c", 0.0629, 0.25, 0.1145], ["La", "4c", 0.1899, 0.25, 0.7962], ["La", "4c", 0.3803, 0.25, 0.0622], ["Al", "4c", 0.1374, 0.25, 0.3653], ["Si", "4c", 0.3035, 0.25, 0.4846], ["Si", "4c", 0.4613, 0.25, 0.8179]], "relaxed_in": "r²SCAN", "starting_structure": "a calculated one from the Alexandria database"}, "ground_state": {"method": "r²SCAN", "program": "dft", "energy_above_hull_meV_per_atom": 32, "magnetic_order": "antiferromagnetic", "kind_of_order_is_decided_in_this_method": false}, "notes_on_the_results": {"notes": ["No d or f shell in it has a moment of over 0.25 μB, so the model takes the atoms with the largest moments for its spins. Such moments needn't act as rigid spins, so its temperatures may be far off.", "In this calculation it is a metal.", "All of one atom's couplings add up to: La1 +69.9, La2 +28.2 meV. In such a sum each counts as positive where it favours this order. The model fades them out between 7 and 14 Å, and each sum is of the faded ones, though the chief couplings are given whole. In the model, parallel spins lie 1.4 meV per spin above this order, with the structure held.", "In the model this order is stable against every small turn, so no spiral, canting or other order lies lower.", "Moments this small change their size as they turn, which the model leaves out, so the temperatures may be wrong by a factor of two or more.", "The magnons are from linear spin-wave theory without anisotropy, and long waves travel at 14 km/s in the fastest direction and 5.9 in the slowest. But the long waves depend too much on distant couplings for that to be given as a value. The higher magnons would be broadened by the electrons' spin flips. The model holds these small moments at a fixed size, so its magnons may be far off.", "The remaining notes are on the crystal's structure and ground state.", "The magnetic order is undecided, since the lowest states are too close to rank with confidence."]}, "run_times": {"this_property": ["r²SCAN single point (24 atoms, 32 k-points, spin-polarised, light settings): 22 s on 16 vCPUs (AMD EPYC).", "r²SCAN single point with exchange couplings (24 atoms, 162 k-points, spin-polarised): 83 min on 32 vCPUs (AMD EPYC).", "UppASD, classical Heisenberg Monte Carlo temperature scan with the model's ground state and spin waves (8 spins and 556 couplings per cell, supercells of some thousands of spins): 44 s on 16 vCPUs (AMD EPYC).", "Together these used 45 vCPU-hours."]}}